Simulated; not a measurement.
{"formula": "Sc4IrGa12", "space_group": "Im-3m", "property": "Mössbauer parameters", "of": {"nucleus": "193Ir"}, "method": {"name": "r²SCAN", "program": "dft", "known_error": "In our tests its isomer shifts missed 7 measured ones by 0.12 mm/s on average, of a range of 2.5, but none was in an alloy."}, "notes": ["The parameters are for atoms at rest. They are calculated with harder PAW data than usual. Velocities are for the γ ray of 73 keV.", "The isomer shift is against Ir metal, from the density at the nucleus by a straight line that is fitted to the measured shifts of 7 sites. So few sites make the known error itself unsure, and five of them are complex ions, which we calculated in salts of our own choice.", "The values leave out spin–orbit coupling."], "values": {"sites": {"Ir": {"isomer_shift_mm_per_s": -0.25, "quadrupole_splitting_mm_per_s": 0}}}, "structure": {"cell": {"a": 8.321}, "sites": [["Sc", "8c", 0.25, 0.25, 0.25], ["Ir", "2a", 0, 0, 0], ["Ga", "12d", 0.25, 0, 0.5], ["Ga", "12e", 0.2942, 0, 0]], "relaxed_in": "r²SCAN", "starting_structure": "a calculated one from the Alexandria database"}, "ground_state": {"method": "r²SCAN", "program": "dft", "energy_above_hull_meV_per_atom": 14, "magnetic_order": "none"}, "notes_on_the_results": {"notes": ["By Löwdin's projections, Ir's d orbitals hold 8.13 electrons. These counts move charge from anions to cations, so they compare only between sites with like neighbours, and to about 0.03 electron."]}, "run_times": {"this_property": ["r²SCAN single point with electric field gradients (17 atoms, 9×9×9 k-mesh, 800 eV cutoff): 33 s on 16 vCPUs (AMD EPYC).", "r²SCAN single point with electric field gradients (17 atoms, 7×7×7 k-mesh, 800 eV cutoff): 55 s on 4 vCPUs (AMD EPYC).", "r²SCAN single point (17 atoms, 7×7×7 k-mesh): 25 s on 4 vCPUs (AMD EPYC).", "Together these used 14 vCPU-minutes."]}}